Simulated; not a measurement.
{"formula": "NiAuGa", "space_group": "Cmcm", "property": "Bader charges", "method": {"name": "r²SCAN, with Bader's analysis of the density", "program": "our DFT code", "known_error": "In our tests on over 100 crystals, our DFT code's and VASP's mean charges of an element differed by 0.01 e in the median, and by about 0.3 e at most, in perchlorates, where our DFT code's match a calculation with all the electrons."}, "notes": ["A Bader charge is not an oxidation state: in a salt it's usually smaller, and in an alloy it also counts how the atoms share the space.", "Our own script averages the atoms' charges, and gives any maximum of the density on a bond between two like atoms of a non-metal or metalloid to those atoms.", "Electrons between the atoms, as in an electride, count as an atom's unless the density has a maximum there.", "The values leave out spin–orbit coupling."], "values": {"mean_charges_e": {"Ni": -0.19, "Au": -0.29, "Ga": 0.48}, "mean_basin_volumes_Å3": {"Ni": 11.5, "Au": 19.7, "Ga": 12.4}}, "structure": {"cell": {"a": 2.817, "b": 15.839, "c": 3.913}, "sites": [["Ni", "4c", 0, 0.0526, 0.25], ["Au", "4c", 0, 0.6976, 0.25], ["Ga", "4c", 0, 0.421, 0.25]], "relaxed_in": "r²SCAN", "starting_structure": "a calculated one from the Alexandria database"}, "ground_state": {"method": "r²SCAN", "program": "our DFT code", "energy_above_hull_meV_per_atom": 46, "magnetic_order": "none"}, "run_times": {"this_property": ["Our DFT code, r²SCAN single point with Bader charges (6 atoms, 1,188 k-points): 30 s on 4 vCPUs (Intel Xeon)."]}}